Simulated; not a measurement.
{"formula": "C14H14N2O3", "space_group": "P-1", "property": "refractive index and optical absorption", "method": {"name": "r²SCAN+rVV10 by independent particles, moved to HSE06's gap, without excitons, local fields, phonons or spin–orbit coupling", "program": "dft", "known_error": "In our tests on three crystals of molecules or rare-gas atoms the refractive index was 6 to 9% too high, partly because their relaxed cells are denser than the measured ones."}, "notes": ["Local fields, which are strong in a molecule or a molecular ion, would lower the index most along its bonds, and can halve the birefringence, though they hardly changed a carbonate's.", "The onsets rest on HSE06's gap, which is too narrow in such crystals, and leave out excitons, which lower a real edge and so take back much of that error, or reverse it. In our two tests, that gap lay 0.3 and 0.4 eV above the measured edge of absorption.", "Coordinates of k are in the reciprocal axes of the conventional cell.", "The remaining notes are on the crystal's structure and ground state.", "In a crystal of molecules, the gap in r²SCAN+rVV10 was typically 35 to 45% narrower than by G₀W₀ in our tests."], "structure": {"cell": {"a": 6.948, "b": 7.369, "c": 12.016, "alpha": 85.42, "beta": 82.29, "gamma": 68.67}, "sites": [["C", "2i", 0.139, 0.1561, 0.0147], ["C", "2i", 0.199, 0.988, 0.1965], ["C", "2i", 0.2185, 0.3222, 0.1597], ["C", "2i", 0.2248, 0.5369, 0.4472], ["C", "2i", 0.2343, 0.9891, 0.3135], ["C", "2i", 0.2352, 0.8377, 0.3855], ["C", "2i", 0.2519, 0.6347, 0.5434], ["C", "2i", 0.2597, 0.8167, 0.5056], ["C", "2i", 0.2675, 0.5713, 0.6543], ["C", "2i", 0.2743, 0.2347, 0.9303], ["C", "2i", 0.2852, 0.9406, 0.5788], ["C", "2i", 0.2912, 0.6955, 0.7286], ["C", "2i", 0.3008, 0.8767, 0.6907], ["C", "2i", 0.3558, 0.3882, 0.069], ["H", "2i", -0.0238, 0.2525, 0.0149], ["H", "2i", 0.0632, 0.4363, 0.1693], ["H", "2i", 0.1535, 0.0114, 0.9921], ["H", "2i", 0.1912, 0.6551, 0.2774], ["H", "2i", 0.2111, 0.2623, 0.8496], ["H", "2i", 0.249, 0.1138, 0.3479], ["H", "2i", 0.2623, 0.429, 0.6815], ["H", "2i", 0.2834, 0.3011, 0.2393], ["H", "2i", 0.2902, 0.0826, 0.5505], ["H", "2i", 0.3017, 0.6497, 0.8163], ["H", "2i", 0.3196, 0.9705, 0.7503], ["H", "2i", 0.3599, 0.5281, 0.0895], ["H", "2i", 0.4341, 0.1285, 0.9194], ["H", "2i", 0.5151, 0.2795, 0.0618], ["O", "2i", 0.1697, 0.8481, 0.1586], ["O", "2i", 0.2174, 0.3746, 0.4432], ["O", "2i", 0.278, 0.4144, 0.9631], ["N", "2i", 0.2008, 0.1435, 0.1271], ["N", "2i", 0.2114, 0.6694, 0.3579]], "relaxed_in": "r²SCAN+rVV10", "starting_structure": "a measured one from the Crystallography Open Database"}, "values": {"refractive_index_at_long_wavelengths": 1.84, "electronic_permittivity": 3.42, "refractive_index_at_589_nm": 1.93, "refractive_index_at_589_nm_by_polarisation": {"nearly perpendicular to the bc plane": 1.55, "at 43° from c": 1.92, "at 46° from b": 2.3}, "birefringence_at_long_wavelengths": 0.577, "birefringence_at_589_nm": 0.756, "abbe_number": 10, "onset_of_direct_absorption_at_1_per_μm_eV": 3.25, "onset_above_band_gap_eV": 0.05, "onset_of_direct_absorption_at_10_per_μm_eV": 3.34, "direct_absorption_at_589_nm_per_μm": 0, "efficiency_of_an_ideal_solar_cell_0.5_μm_thick_by_direct_absorption_percent": 2.5}, "ground_state": {"method": "r²SCAN+rVV10", "program": "dft", "energy_above_hull_meV_per_atom": 192, "magnetic_order": "none"}, "notes_on_the_results": {"notes": ["Every transition is moved up by 0.81 eV, which makes the least direct gap 3.25 eV, as in HSE06. The band gap in HSE06 is 3.21 eV, and without phonons nothing is absorbed between the two.", "The transition across r²SCAN+rVV10's least direct gap, at a point near k = (0.27, 0.28, −0.24), is weak: its Kane energy 2|p|²/m is 0.56 eV, as a mean over polarisations. The first transition at that point whose mean Kane energy is 1 eV or more lies 2.45 eV higher. But absorption is strong just above that gap, so the transition across the least direct gap doesn't describe the edge.", "Some polarisation reaches 1 per μm at 3.25 eV, and at 4.39 eV all of them do, a spread of 1.14 eV. The first polarisation lies at 45° from b and the last at 23° from a, 78° apart.", "Up to 10 eV, the mean ε₂, smoothed by 0.1 eV, has 6 peaks, of which the lowest in energy and the most prominent are 4.5 at 3.6 eV, 1.6 at 4.7 eV, 3.1 at 5.8 eV and 1.4 at 7.2 eV.", "The mean indices, the absorption, its onsets and the efficiency are from n and k averaged over the three principal polarisations, whose permittivities are the eigenvalues of the complex tensor. The electronic permittivity is the mean of those eigenvalues in the static limit, and so needn't be the mean index squared.", "The remaining notes are on the crystal's structure and ground state.", "Its volume ends 9% smaller than in the measured structure from which it began. The calculation leaves out thermal and zero-point expansion."]}, "run_times": {"this_property": ["HSE06 single point with band energies (66 atoms, 18 k-points, bands at 8 k-points): 49 s on 32 vCPUs (Intel Xeon).", "r²SCAN+rVV10 single point with independent-particle optics (66 atoms, 32 k-points, 245 bands, k·p interpolation between the k-points): 64 s on 16 vCPUs (Intel Xeon).", "r²SCAN+rVV10 single point with independent-particle optics (66 atoms, 32 k-points, 1 k-point for the optics, 83 empty bands): 37 s on 16 vCPUs (Intel Xeon).", "Together these used 53 vCPU-minutes."]}}